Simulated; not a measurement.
{"formula": "ThZn2", "space_group": "P6/mmm", "property": "orbital make-up of the electronic states", "method": {"name": "r²SCAN, with Löwdin's projections of the states", "program": "our DFT code", "known_error": "In our tests on 61 crystals, our DFT code and VASP agreed within 0.05 eV on a centre and 1 point on a share nine times in ten, but another choice of orbitals often changes a share by 10 to 60% of itself, and typically moves a centre by 0.1 eV, or by 0.3 for an early metal's d and 0.7 for a metal's p."}, "notes": ["Our DFT code projects the states on free atoms' orbitals, made orthogonal by Löwdin's method, and our own script averages over energy, so counts and shares are approximate.", "A shell's centre is the mean energy of the middle 80% of its filled states, over all its element's atoms, and its marks are the means around their 10% and 90% points. Its count includes its share of the bonds, so a formally empty shell has one too.", "In our tests against measurement (in arXiv:1505.05245 and arXiv:2007.11150), r²SCAN put the d states of Zn and Cd 1.6 to 3.2 eV too high.", "Energies are from the Fermi level, and states are counted down to −12 eV, or −17 for Th 6d and Zn 3d. A shell may have gaps between its marks, so its centre is a mean and needn't be a level. Weight in a distant band can pull a mark far out, and the centre too.", "Densities of states are of both spins, and are converged to about 5%, except beside narrow peaks and in dips. Those at the Fermi level are averaged over about 0.1 eV, so beside a steep edge they take in its tail.", "The rest of the states lies in shells that aren't named, such as most elements' outer s, or in no orbital, as between the atoms. Most metals' empty p shells aren't projected on, so their neighbours' counts and shares take in part of that weight.", "The d shell of Th is wide enough to take in part of the neighbours' states, so its weight in the filled states and at the Fermi level can be too high.", "The f shell of Th is empty in the free atom, so its count is mixed in from other states, and its weight in the filled states and at the Fermi level depends much on the projection.", "These states are calculated without spin–orbit coupling, which would split Th 5f and Th 6d.", "The remaining notes are on the crystal's structure and ground state.", "A real form can lie above another if it is made at high pressure or temperature. DFT can also misrank two forms, as r²SCAN puts rutile above anatase, and hcp Co above bcc."], "caution": "The crystal's structure or ground state is in some doubt; see the notes after the results.", "values": {"filled_shells": {"Th 6d": {"electrons_per_atom": 3.7, "centre_eV": -1.94, "lower_mark_eV": -5.6, "upper_mark_eV": -0.2}, "Th 5f": {"electrons_per_atom": 0.5, "centre_eV": -1.18, "lower_mark_eV": -4.8, "upper_mark_eV": -0.1}, "Zn 3d": {"electrons_per_atom": 9.9, "centre_eV": -7.29, "lower_mark_eV": -7.7, "upper_mark_eV": -6.9}}, "states_at_the_fermi_level_per_eV_per_atom": 1.08, "mean_states_per_eV_per_atom_in_ranges_from_the_fermi_level": {"−1.5 to 0 eV": 0.71, "−0.3 to 0 eV": 1.04, "0 to 0.3 eV": 0.89, "0 to 1.5 eV": 0.62}, "shares_at_the_fermi_level_percent": {"Th 6d": 55, "Th 5f": 13, "Zn 3d": 1, "the rest": 31}, "states_at_the_fermi_level_per_eV_per_atom_of_its_element": {"Th 6d": 1.77, "Th 5f": 0.41, "Zn 3d": 0.022}}, "structure": {"cell": {"a": 4.52, "c": 3.633}, "sites": [["Th", "1a", 0, 0, 0], ["Zn", "2d", "1/3", "2/3", 0.5]], "relaxed_in": "r²SCAN", "starting_structure": "a measured one from the Crystallography Open Database"}, "ground_state": {"method": "r²SCAN", "program": "our DFT code", "energy_above_hull_meV_per_atom": 22, "magnetic_order": "none"}, "notes_on_the_results": {"notes": ["Within 1.5 eV of the Fermi level the density of states, per eV and atom and averaged over about 0.1 eV, is highest (1.28) at the upper end of that range. Within 1.5 eV of the Fermi level it is lowest (0.31) at +0.90 eV.", "The remaining notes are on the crystal's structure and ground state.", "The crystal lies 22 meV per atom above another structure of this formula, one built by analogy with a form of ThHg₂, in space group P6_3/mmc."]}, "run_times": {"this_property": ["Our DFT code, r²SCAN single point with density of states (3 atoms, 810 k-points, 5,202-point k-mesh for the density of states): 15 s on 4 vCPUs (AMD EPYC)."]}}